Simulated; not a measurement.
{"formula": "ZnGaAl2", "space_group": "P6_3/mmc", "property": "electric field gradients and quadrupole couplings", "method": {"name": "r²SCAN", "program": "dft", "known_error": "In our tests on 74 crystals, 83 quadrupole couplings of various elements lay typically 10% from the measured ones, and within 25% four times in five, though small ones can be far off."}, "notes": ["The gradients are for atoms at rest. Vzz is the tensor's principal value of largest size. A coupling is the size of eQVzz/h, for the isotope's tabulated quadrupole moment Q (Stone, IAEA, INDC(NDS)-0833, 2021)."], "caution": "Some of these results are doubtful; see the notes after them.", "structure": {"cell": {"a": 2.861, "c": 17.856}, "sites": [["Zn", "2c", "1/3", "2/3", 0.25], ["Ga", "2a", 0, 0, 0], ["Al", "4f", "1/3", "2/3", 0.6273]], "relaxed_in": "r²SCAN", "starting_structure": "a calculated one from the Alexandria database"}, "values": {"sites": {"Zn": {"Vzz_1e21_V_per_m2": -2.61, "asymmetry": 0.0, "isotope": "67Zn", "quadrupole_coupling_size_MHz": 7.71, "highest_NQR_line_MHz": 2.31}, "Ga": {"Vzz_1e21_V_per_m2": -3.62, "asymmetry": 0.0, "isotope": "69Ga", "quadrupole_coupling_size_MHz": 15.0, "highest_NQR_line_MHz": 7.48}, "Al": {"Vzz_1e21_V_per_m2": 0.48, "asymmetry": 0.0, "Vzz_axis": "along c", "isotope": "27Al", "quadrupole_coupling_size_MHz": 1.72, "highest_NQR_line_MHz": 0.515}}}, "ground_state": {"method": "r²SCAN", "program": "dft", "energy_above_hull_meV_per_atom": 62, "magnetic_order": "none"}, "notes_on_the_results": {"notes": ["By Löwdin's projections, Al's p orbital along the axis of Vzz holds 0.84 electrons, and the two across it 0.72 each on average. These counts move charge from anions to cations, so they compare only between sites with like neighbours, and to about 0.03 electron. In our tests an imbalance of under 0.2 electron followed the gradient poorly.", "At Zn and Ga, a coarser mesh of k-points may change the gradient by up to a quarter, or by 0.04 × 10²¹ V/m² where it is small."]}, "run_times": {"this_property": ["r²SCAN single point with electric field gradients (8 atoms, 3,920 k-points): 13 s on 16 vCPUs (Intel Xeon).", "r²SCAN single point with electric field gradients (8 atoms, 1,936 k-points): 21 s on 4 vCPUs (Intel Xeon).", "r²SCAN single point (8 atoms, 867 k-points): 14 s on 4 vCPUs (Intel Xeon).", "Together these used 5.8 vCPU-minutes."]}}